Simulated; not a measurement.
{"formula": "Tl2Sn(BO3)2", "space_group": "R-3m", "property": "relaxed structure and formation energy", "method": {"name": "r²SCAN+rVV10", "program": "our DFT code", "known_error": "On layered crystals in our tests, it missed measured formation enthalpies by 0.08 eV per atom and volumes by 1.9% on average. Its competing phases and elements may have used any of our builds. Put on one zero, their energies agreed within 0.13 meV per atom in nine of ten, but about one magnetic run in fifty ended in another state."}, "notes": ["A learned potential took the relaxation's first steps, and DFT finished it. No distortion of lower symmetry was looked for, except any that an order of spins or orbitals brings, so the crystal may be unstable against one.", "The values with spin–orbit coupling rest on a further run, with no atom moved. All the others leave it out. In our tests on six compounds, our DFT code and VASP differed by 0.01 eV per atom on average in the coupling's effect on the formation energy.", "The hull is built from a list of measured and predicted phases of these elements, in the same method. Most of those were relaxed by a learned potential and then loosely by DFT, which in a few left the potential's cell as it was.", "Without spin–orbit coupling, which lowers free atoms of Tl, Pb, Bi and Po, the cohesive energy is too high.", "Our list of phases has no other structure of this formula, so none was compared.", "The gap in r²SCAN+rVV10 is typically 20 to 30% too narrow, by our tests."], "values": {"formation_energy_eV_per_atom": -1.938, "energy_above_hull_meV_per_atom": 37, "cohesive_energy_eV_per_atom": 5.38, "band_gap_eV": 3.6, "gap_is_direct": true, "least_direct_gap_eV": 3.6, "density_g_per_cm3": 7.08, "volume_Å3_per_atom": 13.76, "magnetic_order": "none", "formation_energy_with_spin_orbit_eV_per_atom": -1.904, "band_gap_with_spin_orbit_eV": 3.61, "least_direct_gap_with_spin_orbit_eV": 3.61, "dimensions_of_bonding": 3, "is_polar": false, "nearest_neighbours_Å": {"B–O": 1.37, "Sn–O": 2.04, "Tl–O": 2.85}, "neighbours": {"Tl": "9 O (6 at 2.85 and 3 at 3.28 Å) and 3 Tl at 3.44 Å [3 more O at 3.86 Å]", "Sn": "6 O at 2.04 Å [SnO₆ octahedron]", "B": "3 O at 1.37 Å", "O": "1 B at 1.37 Å, 1 Sn at 2.04 Å (B–O–Sn 140°) and 3 Tl (2 at 2.85 and 1 at 3.28 Å)"}, "shortest_distances_of_other_pairs_Å": {"Tl–B": 3.25, "Tl–Sn": 3.84}, "lowest_mixture_of_other_formulas": [{"formula": "TlBO2", "space_group": "P4_1", "share_of_atoms": 0.727, "formation_energy_eV_per_atom": -1.983, "structure_is_from": "the Materials Project"}, {"formula": "SnO2", "space_group": "P4_2/mnm", "share_of_atoms": 0.273, "formation_energy_eV_per_atom": -1.953, "structure_is_from": "the Materials Project"}], "energy_above_that_mixture_meV_per_atom": 37}, "structure": {"cell": {"a": 5.202, "c": 19.374}, "sites": [["Tl", "6c", 0, 0, 0.2101], ["Sn", "3a", 0, 0, 0], ["B", "6c", 0, 0, 0.3928], ["O", "18h", 0.1524, 0.8476, 0.6035]], "relaxed_in": "r²SCAN+rVV10", "before_relaxation": {"source": "a calculated one from the Alexandria database", "space_group": "R-3m", "cell": {"a": 5.239, "c": 21.452}, "sites": [["Tl", "6c", 0, 0, 0.2178], ["Sn", "3a", 0, 0, 0], ["B", "6c", 0, 0, 0.3881], ["O", "18h", 0.1523, 0.8477, 0.6081]]}}, "notes_on_the_results": {"notes": ["Through its 9 O, Tl shares faces with 3 Tl and 1 Sn, edges with 3 Sn and 3 B, and corners with 6 Tl and 3 B. Through its 6 O, Sn shares faces with 2 Tl, edges with 6 Tl, and corners with 6 B. Through its 3 O, B shares edges with 3 Tl, and corners with 3 Tl and 3 Sn.", "The crystal's strongest bonds, judged by their lengths, formed layers before its relaxation, and now form a three-dimensional network. A bond that joins them, Tl–O, has shortened from 3.79 to 3.28 Å.", "The formation energy is relative to hcp Tl, grey Sn, α-rhombohedral B and O₂ molecules.", "No moments survive from a start with parallel spins.", "The band gap is direct, at Γ."]}, "run_times": {"relaxation_and_ground_state": ["The learned potential PET-MAD, first guess at the structure, which DFT may not use (11 atoms): 21 s on 4 vCPUs (Intel Xeon).", "Our DFT code, r²SCAN+rVV10 single point, 2 runs (11 atoms): 10 s (49 k-points) and 18 s (108 k-points, spin-polarised) on 4 vCPUs (Intel Xeon).", "Our DFT code, r²SCAN+rVV10 relaxation (11 atoms, 108 k-points, 8 steps): 24 s on 4 vCPUs (Intel Xeon).", "Our DFT code, r²SCAN+rVV10 relaxation (11 atoms, 245 k-points, 2 steps): 7 s on 16 vCPUs (Intel Xeon).", "Our DFT code, r²SCAN+rVV10 single point with band energies, 2 runs (11 atoms, 108 k-points): 10 s (bands at 50 k-points) and 12 s (bands at 3 k-points) on 4 vCPUs (Intel Xeon).", "Our DFT code, r²SCAN+rVV10+SOC single point with band energies (11 atoms, 49 k-points, bands at 8 k-points): 8 s on 16 vCPUs (Intel Xeon).", "Together these used 10 vCPU-minutes."]}}